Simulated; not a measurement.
{"formula": "C6H4N2O", "space_group": "P2_1/c", "property": "Bader charges", "method": {"name": "r²SCAN+rVV10, with Bader's analysis of the density", "program": "our DFT code", "known_error": "In our tests on over 100 crystals, our DFT code's and VASP's mean charges of an element differed by 0.01 e in the median, and by about 0.3 e at most, in perchlorates, where our DFT code's match a calculation with all the electrons."}, "notes": ["Sites are numbered by element in the order of the structure's list, and are given only where an element's atoms differ by 0.05 e or more.", "A Bader charge is not an oxidation state: in a salt it's usually smaller, and in an alloy it also counts how the atoms share the space.", "Our own script averages the atoms' charges, and gives any maximum of the density on a bond between two like atoms of a non-metal or metalloid to those atoms.", "The remaining notes are on the crystal's structure and ground state.", "In a crystal of molecules, the gap in r²SCAN+rVV10 was typically 35 to 45% narrower than by G₀W₀ in our tests."], "values": {"mean_charges_e": {"C": 0.32, "H": 0.16, "O": -0.61, "N": -0.97}, "charges_of_unlike_sites_e": {"C1": 0.93, "C2": 0.1, "C3": 0.03, "C4": 0.04, "C5": 0.41, "C6": 0.4, "N1": -1.28, "N2": -0.66}, "mean_basin_volumes_Å3": {"C": 10.1, "H": 5.4, "O": 17.1, "N": 15.2}}, "structure": {"cell": {"a": 7.708, "b": 5.955, "c": 11.332, "beta": 88.79}, "sites": [["C", "4e", 0.0913, 0.2287, 0.3915], ["C", "4e", 0.1876, 0.112, 0.956], ["C", "4e", 0.2355, 0.158, 0.0719], ["C", "4e", 0.2348, 0.5942, 0.4055], ["C", "4e", 0.3264, 0.4995, 0.6338], ["C", "4e", 0.3255, 0.7469, 0.4707], ["H", "4e", 0.2016, 0.1845, 0.6143], ["H", "4e", 0.2007, 0.6348, 0.3158], ["H", "4e", 0.372, 0.0255, 0.2223], ["H", "4e", 0.3717, 0.5924, 0.9381], ["O", "4e", 0.4511, 0.6518, 0.1444], ["N", "4e", 0.0123, 0.0974, 0.3398], ["N", "4e", 0.3697, 0.7011, 0.5842]], "relaxed_in": "r²SCAN+rVV10", "starting_structure": "a measured one from the Crystallography Open Database"}, "ground_state": {"method": "r²SCAN+rVV10", "program": "our DFT code", "energy_above_hull_meV_per_atom": 423, "magnetic_order": "none"}, "notes_on_the_results": {"notes": ["The remaining notes are on the crystal's structure and ground state.", "Its volume ends 6% smaller than in the measured structure from which it began. The calculation leaves out thermal and zero-point expansion."]}, "run_times": {"this_property": ["Our DFT code, r²SCAN+rVV10 single point with Bader charges (52 atoms, 80 k-points): 27 s on 16 vCPUs (Intel Xeon)."]}}